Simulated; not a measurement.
{"formula": "Y3Ag3Al8", "space_group": "Immm", "property": "orbital make-up of the electronic states", "method": {"name": "r²SCAN, with Löwdin's projections of the states", "program": "our DFT code", "known_error": "In our tests on 61 crystals, our DFT code and VASP agreed within 0.05 eV on a centre and 1 point on a share nine times in ten, but another choice of orbitals often changes a share by 10 to 60% of itself, and typically moves a centre by 0.1 eV, or by 0.3 for an early metal's d and 0.7 for a metal's p."}, "notes": ["Our DFT code projects the states on free atoms' orbitals, made orthogonal by Löwdin's method, and our own script averages over energy, so counts and shares are approximate.", "A shell's centre is the mean energy of the middle 80% of its filled states, over all its element's atoms, and its marks are the means around their 10% and 90% points. Its count includes its share of the bonds, so a formally empty shell has one too.", "Energies are from the Fermi level, and states are counted down to −12 eV, or −17 for Y 4d and Al 3p. A shell may have gaps between its marks, so its centre is a mean and needn't be a level. Weight in a distant band can pull a mark far out, and the centre too.", "Densities of states are of both spins, and are converged to about 5%, except beside narrow peaks and in dips. Those at the Fermi level are averaged over about 0.1 eV, so beside a steep edge they take in its tail.", "The rest of the states lies in shells that aren't named, such as most elements' outer s, or in no orbital, as between the atoms. Most metals' empty p shells aren't projected on, so their neighbours' counts and shares take in part of that weight.", "The d shell of Y is wide enough to take in part of the neighbours' states, so its weight in the filled states and at the Fermi level can be too high."], "structure": {"cell": {"a": 4.387, "b": 9.695, "c": 12.72}, "sites": [["Y", "2a", 0, 0, 0], ["Y", "4i", 0, 0, 0.2976], ["Ag", "2d", 0.5, 0, 0.5], ["Ag", "4h", 0, 0.1988, 0.5], ["Al", "8l", 0, 0.2836, 0.1344], ["Al", "8l", 0, 0.366, 0.3407]], "relaxed_in": "r²SCAN", "starting_structure": "a calculated one from the Alexandria database"}, "values": {"filled_shells": {"Y 4d": {"electrons_per_atom": 2.3, "centre_eV": -2.39, "lower_mark_eV": -6.4, "upper_mark_eV": -0.5}, "Ag 4d": {"electrons_per_atom": 9.7, "centre_eV": -5.89, "lower_mark_eV": -6.8, "upper_mark_eV": -4.6}, "Al 3p": {"electrons_per_atom": 2.3, "centre_eV": -3.4, "lower_mark_eV": -7.2, "upper_mark_eV": -1.1}}, "states_at_the_fermi_level_per_eV_per_atom": 0.3, "mean_states_per_eV_per_atom_in_ranges_from_the_fermi_level": {"−1.5 to 0 eV": 0.34, "−0.3 to 0 eV": 0.18, "0 to 0.3 eV": 0.5, "0 to 1.5 eV": 0.43}, "shares_at_the_fermi_level_percent": {"Y 4d": 50, "Al 3p": 30, "Ag 4d": 5, "the rest": 15}, "states_at_the_fermi_level_per_eV_per_atom_of_its_element": {"Y 4d": 0.7, "Ag 4d": 0.068, "Al 3p": 0.16}}, "ground_state": {"method": "r²SCAN", "program": "our DFT code", "energy_above_hull_meV_per_atom": 24, "magnetic_order": "none"}, "notes_on_the_results": {"notes": ["Within 1.5 eV of the Fermi level the density of states, per eV and atom and averaged over about 0.1 eV, is highest (0.59) at the lower end of that range. Within 1.5 eV of the Fermi level it is lowest (0.17) at −0.20 eV."]}, "run_times": {"this_property": ["Our DFT code, r²SCAN single point with density of states (14 atoms, 9×9×9 k-mesh, 17×17×17 k-mesh for the density of states): 82 s on 16 vCPUs (AMD EPYC)."]}}